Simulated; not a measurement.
{"formula": "LaCo2GeN", "space_group": "Cmcm", "property": "band gap", "method": {"name": "HSE06, without phonons or spin–orbit coupling", "program": "dft", "known_error": "In our tests HSE06 left no gap in two magnets that are measured to have one of about 1 eV or more."}, "notes": ["The calculation keeps the crystal's symmetry, so it could miss a gap that needs orbitals or charges to order, or atoms to pair.", "The remaining notes are on the crystal's structure and ground state.", "r²SCAN can give a metal moments that are too large, or that the real one lacks, and can choose the wrong order.", "r²SCAN puts the magnetic metals Cr, Fe and Co too low in energy beside many of their compounds, so this crystal's energy above the hull may be too high."], "caution": "The crystal's structure or ground state is in some doubt; see the notes after the results.", "structure": {"cell": {"a": 3.849, "b": 11.12, "c": 6.896}, "sites": [["La", "4c", 0, 0.4478, 0.25], ["Co", "8f", 0, 0.1606, 0.0586], ["Ge", "4c", 0, 0.7264, 0.25], ["N", "4a", 0, 0, 0]], "relaxed_in": "r²SCAN", "starting_structure": "a calculated one from the Alexandria database"}, "values": {"band_gap_eV": 0.0}, "ground_state": {"method": "r²SCAN", "program": "dft", "energy_above_hull_meV_per_atom": 61, "band_gap_eV": 0.0, "magnetic_order": "antiferromagnetic"}, "notes_on_the_results": {"notes": ["The remaining notes are on the crystal's structure and ground state.", "In its magnetic order, a distortion shifts atoms by up to 0.01 Å, which is averaged out in the structure that is given."]}, "run_times": {"this_property": ["HSE06 single point with band energies, 2 runs (20 atoms, 48 k-points, bands at 15 k-points, spin-polarised): 4.3 to 4.9 min each on 16 vCPUs (Intel Xeon).", "PBEsol+U single point, 3 runs (20 atoms, 12 k-points, spin-polarised): 11 to 47 s each on 4 vCPUs (AMD EPYC), summing to 74 s.", "PBEsol+U search for the lowest filling of the orbitals (20 atoms, 12 k-points, spin-polarised, light settings): 4.1 min on 4 vCPUs (Intel Xeon 6975P-C).", "Together these used 2.8 vCPU-hours."]}}